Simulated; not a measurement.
{"formula": "Ga2MoO6", "space_group": "P4_2/mnm", "property": "phonon spectrum", "method": {"name": "harmonic phonons by finite displacements in r²SCAN", "program": "The DFT code for the forces and phonopy 4.13 for the interpolation, with our own scripts for the force constants and sums", "known_error": "In our tests of r²SCAN on insulators without moments, the highest optical frequency at Γ, without any longitudinal shift, was typically 1.3% from the measured one (91 crystals) and the entropy at 298 K 1.2% (62), with nine in ten within about 6 and 4%, but one soft polar mode was 30% too low."}, "notes": ["The force constants are from frozen waves at 8 distinct wavevectors, on a superlattice that is at least 12 Å across.", "The LO–TO splitting is from Born charges and ε∞ found by perturbation theory with r²SCAN.", "The sums over the modes are given whether or not the crystal survives to each temperature, and leave out anharmonicity and thermal expansion.", "An instability between the calculated wavevectors could be missed, as could a weak one to a uniform strain.", "The Debye temperature is that of a Debye spectrum with the same mean frequency, and can lie far from the usual one, which rests on the sound waves.", "The dispersion's lines are in the reciprocal axes of the conventional cell, and run from Γ up to the wave that doubles the primitive cell. A point with * is interpolated, which is least sure for the lowest branches, and can make a real mode imaginary. At ζ = 0 the longitudinal modes have their shift for that direction."], "caution": "Some of these results are doubtful; see the notes after them.", "structure": {"cell": {"a": 4.58, "c": 8.853}, "sites": [["Ga", "4e", 0, 0, 0.3364], ["Mo", "2a", 0, 0, 0], ["O", "4f", 0.2986, 0.2986, 0], ["O", "8j", 0.3041, 0.3041, 0.3393]], "relaxed_in": "r²SCAN", "starting_structure": "a calculated one from the Alexandria database"}, "values": {"has_imaginary_modes": null, "highest_frequency_cm-1": 842, "optical_frequencies_at_gamma_cm-1": [26, 26, 144, 144, 144, 164, 178, 178, 214, 214, 232, 254, 259, 263, 263, 268, 284, 284, 290, 301, 314, 314, 320, 320, 320, 370, 389, 389, 405, 405, 413, 418, 450, 504, 504, 512, 515, 522, 526, 526, 558, 558, 594, 609, 609, 646, 648, 661, 772, 832, 842], "frequencies_at_zone_boundary_cm-1": {"M": [7, 7, 83, 83, 125, 125, 133, 133, 163, 163, 196, 196, 256, 256, 279, 279, 287, 287, 294, 294, 299, 299, 300, 300, 323, 323, 356, 356, 363, 363, 370, 370, 380, 380, 445, 445, 467, 467, 489, 489, 492, 492, 525, 525, 599, 599, 612, 612, 701, 701, 764, 764, 825, 825], "Z": [29, 29, 68, 68, 124, 124, 158, 158, 173, 173, 174, 174, 215, 215, 219, 219, 260, 260, 289, 289, 307, 307, 323, 323, 332, 332, 334, 334, 391, 391, 403, 403, 439, 439, 463, 463, 496, 496, 517, 517, 526, 526, 565, 565, 586, 586, 608, 608, 654, 654, 776, 776, 837, 837], "A": [52, 52, 76, 76, 123, 123, 181, 181, 193, 193, 196, 196, 205, 205, 244, 244, 267, 267, 294, 294, 299, 299, 326, 326, 331, 331, 343, 343, 356, 356, 388, 388, 437, 437, 440, 440, 453, 453, 478, 478, 490, 490, 519, 519, 602, 602, 610, 610, 698, 698, 766, 766, 825, 825], "R": [66, 66, 99, 99, 154, 154, 159, 159, 175, 175, 189, 189, 240, 240, 250, 250, 258, 258, 262, 262, 285, 285, 311, 311, 319, 319, 332, 332, 362, 362, 378, 378, 415, 415, 417, 417, 485, 485, 498, 498, 506, 506, 585, 585, 608, 608, 658, 658, 673, 673, 784, 784, 820, 820], "X": [78, 78, 142, 142, 144, 144, 150, 150, 165, 165, 175, 175, 217, 217, 255, 255, 269, 269, 284, 284, 293, 293, 320, 320, 327, 327, 339, 339, 362, 362, 379, 379, 393, 393, 422, 422, 486, 486, 493, 493, 511, 511, 588, 588, 607, 607, 637, 637, 692, 692, 781, 781, 823, 823]}, "dispersion_cm-1": {"(ζ, 0, 0)": {"ζ = 0": [0, 0, 0, 26, 31, 144, 144, 144, 164, 178, 178, 214, 232, 248, 254, 259, 263, 268, 269, 283, 290, 301, 314, 314, 320, 320, 320, 370, 389, 389, 401, 405, 410, 413, 418, 450, 504, 504, 512, 515, 522, 526, 543, 558, 594, 609, 609, 646, 648, 661, 772, 786, 832, 842], "ζ = 1/4*": [60, 87, 96, 99, 112, 124, 131, 154, 160, 166, 176, 211, 224, 229, 254, 255, 259, 268, 279, 281, 301, 308, 313, 317, 330, 332, 342, 351, 355, 381, 383, 390, 402, 409, 424, 435, 489, 494, 495, 509, 514, 515, 554, 577, 603, 622, 633, 637, 645, 716, 747, 790, 827, 838], "ζ = 1/2": [78, 78, 142, 142, 144, 144, 150, 150, 165, 165, 175, 175, 217, 217, 255, 255, 269, 269, 284, 284, 293, 293, 320, 320, 327, 327, 339, 339, 362, 362, 379, 379, 393, 393, 422, 422, 486, 486, 493, 493, 511, 511, 588, 588, 607, 607, 637, 637, 692, 692, 781, 781, 823, 823]}, "(ζ, ζ, 0)": {"ζ = 0": [0, 0, 0, 26, 31, 144, 144, 144, 164, 178, 178, 214, 232, 248, 254, 259, 263, 268, 269, 283, 290, 301, 314, 314, 320, 320, 320, 370, 389, 389, 401, 405, 410, 413, 418, 450, 504, 504, 512, 515, 522, 526, 543, 558, 594, 609, 609, 646, 648, 661, 772, 786, 832, 842], "ζ = 1/4": [13, 67, 75, 107, 134, 147, 151, 156, 164, 187, 187, 190, 205, 221, 257, 258, 269, 279, 283, 291, 303, 306, 309, 319, 331, 336, 337, 337, 360, 365, 365, 385, 402, 407, 418, 452, 464, 479, 488, 512, 517, 526, 536, 579, 585, 609, 623, 638, 665, 730, 740, 793, 816, 836], "ζ = 1/2": [7, 7, 83, 83, 125, 125, 133, 133, 163, 163, 196, 196, 256, 256, 279, 279, 287, 287, 294, 294, 299, 299, 300, 300, 323, 323, 356, 356, 363, 363, 370, 370, 380, 380, 445, 445, 467, 467, 489, 489, 492, 492, 525, 525, 599, 599, 612, 612, 701, 701, 764, 764, 825, 825]}, "(0, 0, ζ)": {"ζ = 0": [0, 0, 0, 26, 26, 144, 144, 144, 164, 178, 178, 214, 214, 232, 254, 259, 263, 263, 283, 283, 290, 301, 314, 314, 318, 320, 320, 370, 389, 389, 405, 405, 413, 418, 450, 504, 504, 512, 515, 522, 526, 526, 558, 558, 569, 594, 609, 609, 648, 661, 772, 779, 832, 842], "ζ = 1/4*": [24, 24, 45, 45, 81, 136, 136, 152, 175, 175, 181, 204, 215, 215, 222, 261, 261, 263, 285, 286, 286, 310, 310, 320, 327, 327, 331, 355, 390, 390, 404, 404, 426, 428, 447, 498, 500, 500, 513, 520, 526, 526, 562, 562, 576, 592, 609, 609, 650, 659, 773, 778, 834, 840], "ζ = 1/2": [29, 29, 68, 68, 124, 124, 158, 158, 173, 173, 174, 174, 215, 215, 219, 219, 260, 260, 289, 289, 307, 307, 323, 323, 332, 332, 334, 334, 391, 391, 403, 403, 439, 439, 463, 463, 496, 496, 517, 517, 526, 526, 565, 565, 586, 586, 608, 608, 654, 654, 776, 776, 837, 837]}}, "density_of_states": {"bin_width_cm-1": 50, "percent_of_modes": [1, 4, 7, 10, 6, 12, 12, 9, 6, 6, 7, 3, 6, 3, 1, 4, 4]}, "mean_frequency_cm-1": 381, "mean_frequency_by_element_cm-1": {"Ga": 213, "Mo": 254, "O": 458}, "debye_temperature_of_the_mean_frequency_K": 730, "widest_gap_cm-1": 22, "branch_groups": [{"branches": 50, "range_cm-1": [0, 732], "kinetic_energy_percent": {"O": 64, "Ga": 24, "Mo": 12}}, {"branches": 2, "range_cm-1": [738, 793], "kinetic_energy_percent": {"O": 91}}, {"branches": 2, "range_cm-1": [815, 842], "kinetic_energy_percent": {"O": 99}}], "zero_point_energy_meV_per_atom": 70.8, "vibrational_free_energy_meV_per_atom": {"50 K": 71, "100 K": 69, "200 K": 62, "298 K": 47, "600 K": -34, "1000 K": -195}, "vibrational_entropy_J_per_K_mol_atoms": {"50 K": 1.0, "100 K": 3.9, "200 K": 11.1, "298 K": 17.7, "600 K": 32.5, "1000 K": 44.6}, "isochoric_heat_capacity_J_per_K_mol_atoms": {"50 K": 2.2, "100 K": 6.7, "200 K": 14.4, "298 K": 18.6, "600 K": 22.9, "1000 K": 24.2}, "isochoric_specific_heat_at_298_K_J_per_g_K": 0.504, "mean_on_site_force_constant_N_per_m": {"Ga": 241, "Mo": 513, "O": 229}, "rms_displacement_along_one_axis_at_298_K_Å": null, "rms_displacement_along_one_axis_at_0_K_Å": null, "rms_displacement_by_axis_at_298_K_Å": null}, "ground_state": {"method": "r²SCAN", "program": "dft", "energy_above_hull_meV_per_atom": 72, "magnetic_order": "none"}, "notes_on_the_results": {"notes": ["The mode of 7 cm⁻¹ at M is within the calculation's noise of zero, and so might be imaginary.", "The optical frequencies at Γ are without the shift of the longitudinal modes, which takes none above the highest.", "The zone's boundary is listed only where a wave doubles the cell. The softest mode there has 51% of its kinetic energy on Ga and 46% on Mo, and moves the atoms mostly perpendicular to c. Mo moves furthest.", "A mode at Γ or on the zone's boundary is too soft, beside the calculation's noise, to be sure of its frequency or that it's real, so the displacements are unsettled and may be far off, and the sums at 50 to 200 K are less sure than the rest.", "The remaining notes are on the crystal's structure and ground state.", "At its size, the gap in r²SCAN is typically 20 to 40% too narrow, by our tests, and can be under half the real one."]}, "run_times": {"this_property": ["r²SCAN single point, 13 runs: from 7 s (18 atoms, 128 k-points) to 2.3 min (36 atoms, 64 k-points) on 4 vCPUs, summing to 15 min.", "r²SCAN single point, 13 runs: from 6 s (18 atoms, 128 k-points) to 40 s (36 atoms, 64 k-points) on 16 vCPUs, summing to 3.6 min.", "r²SCAN single point, 34 runs: from 12 s (36 atoms, 64 k-points) to 89 s (72 atoms, 32 k-points) on 16 vCPUs, summing to 22 min.", "r²SCAN DFPT permittivity and Born charges with their ground state (18 atoms, 128 k-points, further k-points of its own for the field's response): 1.9 min on 4 vCPUs (Intel Xeon Platinum 8488C).", "phonopy, phonon spectrum and thermal properties from given force constants (18 atoms): 4 s on 4 vCPUs (AMD EPYC).", "phonopy, phonon density of states from given force constants (18 atoms): 2 s on 4 vCPUs (AMD EPYC).", "phonopy, phonon dispersion from given force constants (18 atoms): 2 s on 4 vCPUs (AMD EPYC).", "Together these used 8.0 vCPU-hours."]}}